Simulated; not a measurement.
{"formula": "K4NaNp3O8", "space_group": "R-3m", "property": "plasma frequency and Fermi velocity", "method": {"name": "r²SCAN+U (U = 1 eV on Np)", "program": "The DFT code and BoltzTraP2 26.3.1", "known_error": "In our tests on 28 metals, its plasma frequencies missed the measured ones by 13% in the median and were mostly too high, most of all in the magnets Fe and FeSn, at 1.7 and 2.6 times the measured."}, "notes": ["BoltzTraP2 interpolated the bands from 1652 irreducible k-points. The sums over the Fermi surface are at 300 K, without spin–orbit coupling. The plasma frequency is Drude's, unscreened. All electrons are taken to have one mean free path λ, which isn't calculated. Correlations that make electrons heavier are left out.", "In reality an actinide's 5f bands are much changed by spin–orbit coupling and by correlation, which are left out, so these figures are only a rough guide wherever those bands reach the Fermi level.", "These figures depend on the U, and this method can leave a real Mott insulator metallic.", "These are the figures of the magnetic order that is given, and can change much with that order.", "The remaining notes are on the crystal's structure and ground state.", "The ground state's moments on neptunium are the spins alone, without the orbital moments that spin–orbit coupling brings. The real moments on neptunium, and their order, may be quite different, or they may vanish.", "The ground state's two gaps alone don't show whether spin–orbit coupling has inverted the bands.", "r²SCAN+U can choose the wrong magnetic order, or give one to a crystal that really has none."], "caution": "Some of these results are doubtful; see the notes after them.", "values": {"plasma_frequency_eV": 0.37, "rms_fermi_velocity_1e5_m_per_s": 1.02, "resistivity_times_mean_free_path_1e-16_ohm_m2": 378, "lowest_plasma_frequency_eV": 0.06, "highest_plasma_frequency_eV": 0.46, "resistivity_times_mean_free_path_along_best_axis_1e-16_ohm_m2": 256, "resistivity_times_mean_free_path_along_worst_axis_1e-16_ohm_m2": null, "spin_polarisation_of_current_percent": 100}, "structure": {"cell": {"a": 7.088, "c": 18.58}, "sites": [["K", "3a", 0, 0, 0], ["K", "9e", 0.5, 0, 0], ["Na", "3b", 0, 0, 0.5], ["Np", "9d", 0.5, 0, 0.5], ["O", "6c", 0, 0, 0.2328], ["O", "18h", 0.1534, 0.8466, 0.104]], "relaxed_in": "r²SCAN+U (U = 1 eV on Np)", "starting_structure": "a calculated one from the Alexandria database"}, "ground_state": {"method": "r²SCAN+U", "program": "dft", "energy_above_hull_meV_per_atom": 41, "magnetic_order": "ferromagnetic", "kind_of_order_is_decided_in_this_method": false}, "notes_on_the_results": {"notes": ["The plasma frequency is 0.46 eV in the ab plane and 0.06 along c, with a root mean square of 0.37.", "The resistivity times λ is 256 × 10⁻¹⁶ Ω m² in the ab plane and 9600 along c, with a harmonic mean of 378. A product of over 999 isn't given as a value, since it is only rough, and the k-mesh's noise can make it far too low.", "The mean plasma frequency is 0.37 eV for the majority spin and 0.00 eV for the minority spin, which add in squares. In these sums the two spins have 0.09 and 0.00 states per eV and atom. With one relaxation time, the current's spin polarisation is 100%, in favour of the majority spin.", "A plasma frequency under 0.2 eV may be mostly the k-mesh's noise.", "In this method it has few carriers, whose number rests on a slight overlap of the bands, so these figures are only rough.", "The remaining notes are on the crystal's structure and ground state.", "The magnetic order is undecided, since the lowest states are too close to rank with confidence.", "The crystal comes out as a metal with its U, which suits insulators: a U favours moments, and an order of charges or orbitals that would open a gap can be missed."]}, "run_times": {"this_property": ["r²SCAN+U single point with band energies, 10 runs (16 atoms, 1,024 k-points, spin-polarised): from 2.6 min (bands at 40 k-points) to 6.5 min (bands at 826 k-points) on 16 vCPUs (Intel Xeon), summing to 40 min.", "BoltzTraP2, band interpolation and Boltzmann transport, 5 runs (16 atoms, 3 bands): from 2 s (40 irreducible k-points) to 19 s (1,652 irreducible k-points) on 4 vCPUs, summing to 30 s.", "Together these used 11 vCPU-hours."]}}